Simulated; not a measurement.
{"formula": "Sn4As3", "space_group": "R-3m", "property": "electron–phonon coupling and superconductivity", "method": {"name": "Harmonic phonons and their coupling to the electrons by linear response in r²SCAN, without spin–orbit coupling, and then the isotropic Eliashberg equations, with an assumed μ* of 0.13, the conventional value (arXiv:cond-mat/9604124), which we take at the phonons' root mean square energy", "program": "dft", "known_error": "In our tests on 39 superconductors it gave 0.3 to 5.5 times the measured transition temperature, and typically 1.3 times, on 20 its λ was typically 1.5 times the value inferred from experiment, and a few metals that hardly superconduct, or don't, got transitions of up to 12 K."}, "notes": ["The mesh of phonons stands for a supercell 15 Å wide. The electrons' smearing of 0.4 eV, with which the phonons were calculated, can hide a weak charge-density wave. For the sums over the Fermi surface, the phonons and their coupling were interpolated onto a much denser mesh.", "Our own script gets the gap at 0 K, which is Δ and not 2Δ, from the isotropic transition by Mitrović's fit, the coherence length from that gap, and the penetration depth from λ and the plasma energy, as means over directions for a crystal without defects."], "caution": "Some of these results are doubtful; see the notes after them.", "values": {"electron_phonon_coupling_lambda": 0.48, "lambda_by_the_element_that_moves": {"Sn": 0.26, "As": 0.22}, "three_lowest_branches_share_of_lambda_percent": 14, "most_strongly_coupled_share_of_the_zone_that_gives_half_of_lambda_percent": 34, "superconducting_temperature_K": 0.68, "superconducting_temperature_at_other_mu_star_K": {"0.10": 1.2, "0.16": 0.32}, "superconducting_temperature_anisotropic_K": 0.76, "superconducting_temperature_by_mcmillans_formula_K": 0.79, "superconducting_temperature_by_allen_and_dynes_formula_K": 0.81, "superconducting_gap_meV": 0.1, "london_penetration_depth_nm": 48, "coherence_length_nm": 1200, "sommerfeld_coefficient_with_phonon_enhancement_mJ_per_K2_per_mol_of_formula_units": 7.2, "states_of_both_spins_at_fermi_level_per_eV_per_atom": 0.29, "plasma_energy_eV": 5.0, "root_mean_square_fermi_speed_1e6_m_per_s": 0.91, "coupling_weighted_logarithmic_mean_phonon_energy_meV": 11, "coupling_weighted_root_mean_square_phonon_energy_meV": 14, "lambda_times_mean_square_phonon_energy_meV2": 89, "phonon_energy_below_which_half_of_lambda_lies_meV": 12, "highest_phonon_energy_meV": 21}, "measured": ["The measured superconducting critical temperature is 1.14 K, in a structure assigned to a non-centrosymmetric group, by heat capacity, on a single crystal (Marques et al., arXiv:1912.06625, 2019).", "The measured Sommerfeld coefficient is 6.66 mJ/K² per mole of formula units, in a structure assigned to a non-centrosymmetric group, from 0.37 to 2 K, by heat capacity, on a single crystal (Marques et al., arXiv:1912.06625, 2019).", "A measured coefficient includes the enhancement of the electrons' mass by phonons and by spin fluctuations.", "Measured: Sommerfeld coefficient 0.951 mJ/(K² mol of atoms) (in a structure assigned to a non-centrosymmetric group, from 0.37 to 2 K, by heat capacity, on a single crystal).", "Measured: superconducting temperature 1.2 K (laitakarite type)."], "structure": {"cell": {"a": 4.092, "c": 36.103}, "sites": [["Sn", "6c", 0, 0, 0.1357], ["Sn", "6c", 0, 0, 0.289], ["As", "3a", 0, 0, 0], ["As", "6c", 0, 0, 0.4297]], "relaxed_in": "r²SCAN+rVV10", "starting_structure": "a calculated one from the Materials Project"}, "ground_state": {"method": "r²SCAN+rVV10", "program": "dft", "energy_above_hull_meV_per_atom": 0, "magnetic_order": "none"}, "notes_on_the_results": {"notes": ["The values aren't for the structure given, but for the one to which it relaxes again in r²SCAN without dispersion forces, where its volume is 1.9% larger.", "The anisotropic transition temperature is from equations that let the gap vary over the Fermi surface, and follow the density of states away from the Fermi level. At a quarter of that temperature, the middle 90% of the states at the Fermi level have gaps of 0.078 to 0.134 meV, a spread of 50% of their mean. With a transition under 1 K, that spread is unsure, and isn't among the values.", "With an eighth of the points on the mesh for the Fermi surface, λ comes out 13% lower, and the transition 0.4 K lower. That is usually mostly the coarser mesh's own error, and no error bar. The full mesh's density of states is within 3% of the converged one. There were 2 runs, in which the phonons' mesh, the k-points and the Fermi surface's mesh stood for supercells of the following widths. At 15, 31 and 93 Å, the Fermi surface wasn't well resolved, and λ was 0.45. The run at 15, 31 and 123 Å gave this result. The phonons' own mesh wasn't refined. At q = (0, 0, 1.5) and q = (0.5, 0, 0.5) in the reciprocal axes of the cell that is given, where a distortion would double the primitive cell, the phonons are merely interpolated, so an instability there could be missed."]}, "run_times": {"this_property": ["r²SCAN single point (7 atoms, 64 k-points): 7 s on 4 vCPUs (AMD EPYC).", "r²SCAN relaxation (7 atoms, 256 k-points, 6 steps): 20 s on 4 vCPUs (AMD EPYC).", "r²SCAN relaxation (7 atoms, 675 k-points, 5 steps): 12 s on 16 vCPUs (AMD EPYC).", "r²SCAN DFPT electron–phonon coupling with its ground state, Boltzmann resistivity and Eliashberg equations, 2 runs (7 atoms, 128 k-points, 16-point q-mesh): 35 min (8,192-point fine k- and q-mesh) and 49 min (3,456-point fine k- and q-mesh) on 60 vCPUs (AMD EPYC).", "Together these used 84 vCPU-hours."]}}